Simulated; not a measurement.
{"subject": "Diffusion of N along the coincidence interface of Rh(111) with N-terminated WC-type TaN(0001)", "series": ["Solutes and the host's own atoms diffusing along the coincidence interface of Rh(111) with N-terminated WC-type TaN(0001), in which the moving element changes", "Diffusion of N along interfaces of Rh (fcc), in which the liner or cap changes"], "method": "Plane-wave PAW r²SCAN, at a cutoff of 510 eV, with no spin–orbit coupling, zero-point energy, tunnelling or entropy. The periodic cell has 187 sites and one defect, 10.7 Å from its images. Its size is fixed, as are the atoms at its second interface, 12.8 Å away through the Rh and 9.9 Å on the other side. The perfect crystal's cell has 108 sites, and meshes that are about as dense. A learned potential proposed the defect's forms and the hops between them, some of several atoms at once, from 4.5 Å into the Rh, where heights are negative, to 1.0 Å beyond the interface. The guest wasn't tried on the sites of the TaN or inside that, where it may lie lower. An optimiser of ours then relaxed on r²SCAN's forces the forms that might be lowest, and the forms and saddles of the lowest routes, aiming at 0.03 eV/Å, on 4 k-points and with a Gaussian smearing of 0.25 eV. Those runs had no spin. Hops in which atoms pass from site to site in a ring round the cell were left out. Each relaxed hop was traced from end to end, in steps that move no atom by more than about 1 Å, so a short one may have no points but its ends and its top. No frequencies were calculated. Each energy is a single point on 25 k-points, with a search for lower electronic states, extrapolated from a smearing of 0.15 eV. There the program solves a few k-points and interpolates to the rest, and the search's trials take a coarser mesh. The other methods are such single points on r²SCAN's deciding structures, on 25 k-points, scaled to their own volume of Rh: PBEsol (480 eV, lengths × 0.9943) and RPBE (480 eV, lengths × 1.0142). Lengths, charges and moments are r²SCAN's. A route is a chain of hops that carries N on without end, at least partly along the named direction, and its migration barrier is its highest point over that defect's lowest form. Each activation energy counts from the lowest state in its own cell, so where the interface binds the mover it can have a higher one than the crystal and still carry more. An activation energy adds the cost of forming that defect from the lowest state of N in the same cell, with the host's atoms taken from or given to the perfect crystal. N was made to travel only as an interstitial.", "known_errors": "In random cases without a gap, a second search, twice as hard and on another potential, changed the easiest direction's value by 0.03 eV on average (2% of the mean value), and by over 0.1 eV in 4 of 32, and the other direction's by 0.02 eV on average (1% of the mean value), and by over 0.1 eV in 3 of 32. In tests, mostly of metals' grain boundaries, a new search in a cell of about twice the area changed the easiest direction's value by 0.15 eV on average (8% of the mean value), and by over 0.1 eV in 7 of 12, and the other direction's by 0.13 eV on average (6% of the mean value), and by over 0.1 eV in 3 of 11. One ordered boundary or interface at 0 K isn't a real one, which is more disordered and has many routes.", "lab_check": "This sort missed its lab check, of activation energies along wires' interfaces. Differences between liners or caps were off by 0.39 eV, or 128% of their measured size. Real liners and caps are often amorphous, and ours are crystals.", "clean_interface": {"method": "r²SCAN", "surface_cells_of_wire_and_partner": [16, 13], "angle_between_their_shortest_lattice_vectors_deg": 13.9, "wire_strain_percent": 0, "partner_principal_strains_percent": [1.5, 1.5], "wire_thickness_A": 12.8, "partner_thickness_A": 10.0, "wire_atoms_in_a_full_layer": 16, "wire_atoms_added_at_the_interface": 0, "wires_outer_layers": [{"atoms": 16, "spacing_from_the_partners_first_layer_A": 1.81}], "pairs_across_the_interface": {"Rh-N": {"shortest_A": 1.97, "within_2.56_A": {"pairs_per_nm2": 19.0, "mean_A": 2.11}}, "Rh-Ta": {"shortest_A": 2.96, "within_3.74_A": {"pairs_per_nm2": 33.0, "mean_A": 3.38}}}, "work_of_parting_one_layer_within_the_wire_J_m2": 4.37, "found_by": "learned potentials' searches over translations and the number of the wire's atoms, with the lowest forms relaxed in r²SCAN. The orientation and termination were chosen, and the interface was kept sharp."}, "in_the_perfect_crystal": [{"defect": "N on a site", "searched": {"PET-MAD": {"starts": 5, "forms": 2}, "r²SCAN": {"forms": 2}}, "forms": [{"form": "A", "N": {"neighbours_A": {"Rh": [1.96, 1.97, 1.97, 1.97, 1.97]}, "next_atom_beyond_those_A": 3.33, "Voronoi_volume_A3": 10.8, "from_the_nearest_Rh_site_A": 1.89, "Bader_charge_e": -0.85}, "over_the_lowest_form_eV": {"r²SCAN": 0.0}}], "lowest_form_over_the_lowest_state_of_N_here_eV": {"r²SCAN": 0.94, "PBEsol": 1.16, "RPBE": 0.86}}, {"defect": "N as an interstitial", "searched": {"PET-MAD": {"starts": 23, "forms": 2, "paths": 8}, "r²SCAN": {"forms": 2, "paths": 1}}, "forms": [{"form": "A", "N": {"neighbours_A": {"Rh": [2.0, 2.0, 2.0, 2.0, 2.0, 2.0]}, "next_atom_beyond_those_A": 3.35, "Voronoi_volume_A3": 8.0, "Bader_charge_e": -0.91}, "over_the_lowest_form_eV": {"r²SCAN": 0.0}}, {"form": "B", "N": {"neighbours_A": {"Rh": [1.86, 1.86, 1.86, 1.86]}, "next_atom_beyond_those_A": 3.18, "Voronoi_volume_A3": 9.7, "Bader_charge_e": -0.79}, "over_the_lowest_form_eV": {"r²SCAN": 0.11}}], "lowest_form_over_the_lowest_state_of_N_here_eV": {"r²SCAN": 0.0, "PBEsol": 0.0, "RPBE": 0.0}, "main_hops": [{"hop": 1, "between_forms": ["A", "B"], "atoms_that_move_A": [["N", 1.64]], "N_at_the_top": {"neighbours_A": {"Rh": [1.82, 1.82, 1.82]}, "next_atom_beyond_those_A": 2.45, "Voronoi_volume_A3": 9.1, "Bader_charge_e": -0.81}, "top_over_its_two_ends_eV": {"r²SCAN": [1.24, 1.13]}, "top_over_the_lowest_form_eV": {"r²SCAN": 1.24}}], "lowest_route_in_any_direction": {"hops_in_a_repeat": 2, "repeat_A": 2.69, "highest_hop": 1, "migration_barrier_eV": {"r²SCAN": 1.24, "PBEsol": 1.4, "RPBE": 1.13}}}], "at_the_interface": [{"defect": "N on a site", "searched": {"PET-MAD": {"starts": 28, "forms": 14}, "r²SCAN": {"forms": 3}}, "forms": [{"form": "A", "N": {"height_A": -2.0, "neighbours_A": {"Rh": [1.95, 1.97, 1.97, 1.98, 1.99]}, "next_atom_beyond_those_A": 3.12, "Voronoi_volume_A3": 10.5, "from_the_nearest_Rh_site_A": 1.77, "Bader_charge_e": -0.85}, "over_the_lowest_form_eV": {"r²SCAN": 0.0}}], "lowest_form_over_the_lowest_state_of_N_here_eV": {"r²SCAN": 0.0, "PBEsol": 0.0, "RPBE": 0.0}}, {"defect": "N as an interstitial", "searched": {"PET-MAD": {"starts": 168, "forms": 61, "paths": 472}, "r²SCAN": {"forms": 31, "paths": 9, "further_tops_looked_at": 20}}, "forms": [{"form": "A", "N": {"height_A": -2.43, "neighbours_A": {"Rh": [1.87, 1.87, 1.87, 1.87]}, "next_atom_beyond_those_A": 2.99, "Voronoi_volume_A3": 9.8, "Bader_charge_e": -0.8}, "over_the_lowest_form_eV": {"r²SCAN": 0.0}}, {"form": "B", "N": {"height_A": -2.44, "neighbours_A": {"Rh": [1.86, 1.86, 1.86, 1.87]}, "next_atom_beyond_those_A": 3.05, "Voronoi_volume_A3": 9.8, "Bader_charge_e": -0.8}, "over_the_lowest_form_eV": {"r²SCAN": 0.07}}, {"form": "C", "N": {"height_A": -1.52, "neighbours_A": {"Rh": [1.84, 1.87, 1.88, 1.88]}, "next_atom_beyond_those_A": 2.59, "Voronoi_volume_A3": 9.5, "Bader_charge_e": -0.79}, "over_the_lowest_form_eV": {"r²SCAN": 0.09}}, {"form": "D", "N": {"height_A": -1.5, "neighbours_A": {"Rh": [1.85, 1.85, 1.87, 1.89]}, "next_atom_beyond_those_A": 2.7, "Voronoi_volume_A3": 9.6, "Bader_charge_e": -0.78}, "over_the_lowest_form_eV": {"r²SCAN": 0.18}}, {"form": "E", "N": {"height_A": -1.98, "neighbours_A": {"Rh": [1.99, 1.99, 2.01, 2.01, 2.03, 2.04]}, "next_atom_beyond_those_A": 2.92, "Voronoi_volume_A3": 8.2, "Bader_charge_e": -0.91}, "over_the_lowest_form_eV": {"r²SCAN": 0.19}}, {"form": "F", "N": {"height_A": -2.03, "neighbours_A": {"Rh": [1.98, 1.99, 1.99, 2.0, 2.01, 2.04]}, "next_atom_beyond_those_A": 3.16, "Voronoi_volume_A3": 8.0, "Bader_charge_e": -0.91}, "over_the_lowest_form_eV": {"r²SCAN": 0.26}}], "lowest_form_over_the_lowest_state_of_N_here_eV": {"r²SCAN": 0.35, "PBEsol": 0.39, "RPBE": 0.47}, "main_hops": [{"hop": 1, "between_forms": ["E", "D"], "atoms_that_move_A": [["N", 1.6]], "N_at_the_top": {"height_A": -1.76, "neighbours_A": {"Rh": [1.81, 1.84, 1.85]}, "next_atom_beyond_those_A": 2.47, "Voronoi_volume_A3": 9.3, "Bader_charge_e": -0.81}, "top_over_its_two_ends_eV": {"r²SCAN": [0.82, 0.84]}, "top_over_the_lowest_form_eV": {"r²SCAN": 1.01}}, {"hop": 2, "between_forms": ["F", "D"], "atoms_that_move_A": [["N", 1.5]], "N_at_the_top": {"height_A": -1.52, "neighbours_A": {"Rh": [1.84, 1.85, 1.88]}, "next_atom_beyond_those_A": 2.18, "Voronoi_volume_A3": 9.0, "Bader_charge_e": -0.82}, "top_over_its_two_ends_eV": {"r²SCAN": [0.76, 0.84]}, "top_over_the_lowest_form_eV": {"r²SCAN": 1.02}}, {"hop": 3, "between_forms": ["F", "B"], "atoms_that_move_A": [["N", 1.59]], "N_at_the_top": {"height_A": -2.17, "neighbours_A": {"Rh": [1.82, 1.83, 1.87]}, "next_atom_beyond_those_A": 2.2, "Voronoi_volume_A3": 9.1, "Bader_charge_e": -0.82}, "top_over_its_two_ends_eV": {"r²SCAN": [0.84, 1.03]}, "top_over_the_lowest_form_eV": {"r²SCAN": 1.1}}, {"hop": 4, "between_forms": ["E", "B"], "atoms_that_move_A": [["N", 1.65]], "N_at_the_top": {"height_A": -2.22, "neighbours_A": {"Rh": [1.82, 1.83, 1.84]}, "next_atom_beyond_those_A": 2.49, "Voronoi_volume_A3": 9.3, "Bader_charge_e": -0.82}, "top_over_its_two_ends_eV": {"r²SCAN": [0.98, 1.09]}, "top_over_the_lowest_form_eV": {"r²SCAN": 1.16}}], "lowest_route_along_[-101]": {"hops_in_a_repeat": 12, "repeat_A": {"[-101]": 5.38, "[1-21]": 9.31}, "highest_hop": 4, "migration_barrier_eV": {"r²SCAN": 1.16, "PBEsol": 1.12, "RPBE": 1.04}}, "lowest_route_along_[1-21]": {"hops_in_a_repeat": 12, "repeat_A": {"[-101]": 5.38, "[1-21]": 9.31}, "highest_hop": 4, "migration_barrier_eV": {"r²SCAN": 1.16, "PBEsol": 1.12, "RPBE": 1.04}}}], "result": {"in the perfect crystal": {"carried_in_r²SCAN_by": "N as an interstitial", "activation_energy_eV": {"r²SCAN": 1.24, "PBEsol": 1.4, "RPBE": 1.13}}, "along [-101]": {"carried_in_r²SCAN_by": "N as an interstitial", "activation_energy_eV": {"r²SCAN": 1.51, "PBEsol": 1.52, "RPBE": 1.51}}, "along [1-21]": {"carried_in_r²SCAN_by": "N as an interstitial", "activation_energy_eV": {"r²SCAN": 1.51, "PBEsol": 1.52, "RPBE": 1.51}}, "segregation_energy_eV_negative_if_bound": {"r²SCAN": -0.62, "PBEsol": -0.46, "RPBE": -0.74}, "easiest_top_over_the_lowest_state_in_the_perfect_crystal_eV": {"r²SCAN": 0.89, "PBEsol": 1.05, "RPBE": 0.77}, "easiest_direction_less_the_perfect_crystal_eV": {"r²SCAN": 0.28, "PBEsol": 0.12, "RPBE": 0.38}, "agreement": "The methods agree on the sign. In r²SCAN, PBEsol and RPBE the activation energy is higher along the interface. They span 0.26 eV, or 68% of the largest.", "with_the_segregation_energy_counted": {"about": "That difference plus the segregation energy is the change in the activation energy of the flux of N, while it's dilute and in equilibrium with the perfect crystal. A strongly bound one soon fills its sites, and then gains less.", "easiest_direction_less_the_perfect_crystal_eV": {"r²SCAN": -0.35, "PBEsol": -0.34, "RPBE": -0.36}, "agreement": "The methods agree on the sign. In r²SCAN, PBEsol and RPBE that flux has a lower activation energy along the interface. They span 0.02 eV, or 6% of the largest."}, "log10_rates": {"about": "The common logarithm of (kT/h) exp(−E/kT), per second, with that activation energy as E. The prefactor is assumed, and entropies and correlation are left out, so it may be off by a few powers of ten.", "at_100_C": {"easiest direction": {"r²SCAN": -7.5, "PBEsol": -7.6, "RPBE": -7.5, "spread": 0.1}, "perfect crystal": {"r²SCAN": -3.9, "PBEsol": -6.0, "RPBE": -2.4, "spread": 3.6}}, "at_400_C": {"easiest direction": {"r²SCAN": 1.8, "PBEsol": 1.8, "RPBE": 1.8, "spread": 0.0}, "perfect crystal": {"r²SCAN": 3.9, "PBEsol": 2.7, "RPBE": 4.7, "spread": 2.0}}}}, "structures": {"of": "N as an interstitial, at the interface, relaxed in r²SCAN", "cell_A": [[10.7495, 0.0, 0.0], [-5.3747, 9.3093, 0.0], [-5.3747, 3.1031, 22.7178]], "interface_at_z_A": 11.36, "symbols": "Rh Rh Rh Rh Rh Rh Rh Rh Rh Rh Rh Rh Rh Rh Rh Rh Ta Ta Ta Ta Ta Ta Ta Ta Ta Ta Ta Ta Ta N N N N N N N N N N N N N Rh Rh Rh Rh Rh Rh Rh Rh Rh Rh Rh Rh Rh Rh Rh Rh Rh Rh Rh Rh Rh Rh Rh Rh Rh Rh Rh Rh Rh Rh Rh Rh Rh Rh Rh Rh Rh Rh Rh Rh Rh Rh Rh Rh Rh Rh Rh Rh Rh Rh Rh Rh Rh Rh Rh Rh Rh Rh Rh Rh Rh Rh Rh Rh Rh Rh Rh Rh Rh Rh Rh Rh Rh Rh Rh Rh Rh Rh Rh Rh N N N N N N N N N N N N N Ta Ta Ta Ta Ta Ta Ta Ta Ta Ta Ta Ta Ta N N N N N N N N N N N N N Ta Ta Ta Ta Ta Ta Ta Ta Ta Ta Ta Ta Ta N N N N N N N N N N N N N N", "lowest_form_A": [[-10.26, 12.28, 22.18], [-6.22, 5.25, 22.24], [-7.64, 7.53, 22.23], [-9.04, 9.9, 22.18], [-7.67, 12.32, 22.11], [-3.53, 5.37, 22.23], [-4.96, 7.64, 22.28], [-6.4, 9.91, 22.24], [-5.09, 12.29, 22.23], [-0.87, 5.41, 22.23], [-2.27, 7.74, 22.24], [-3.72, 10.01, 22.23], [-2.29, 12.26, 22.11], [1.81, 5.2, 22.23], [0.44, 7.64, 22.11], [-0.96, 10.03, 22.18], [-6.62, 8.13, 19.21], [-4.56, 5.95, 19.21], [-3.71, 8.82, 19.21], [-2.48, 3.8, 19.22], [-1.65, 6.66, 19.21], [-0.82, 9.54, 19.24], [-5.77, 10.99, 19.21], [0.41, 4.53, 19.25], [1.22, 7.4, 19.22], [-8.69, 10.27, 19.24], [-2.89, 11.7, 19.22], [3.28, 5.26, 19.21], [5.36, 3.09, 19.24], [-4.96, 7.64, 20.31], [-2.95, 5.47, 20.34], [-2.09, 8.3, 20.35], [-0.82, 3.29, 20.44], [-0.05, 6.22, 20.44], [0.83, 9.04, 20.45], [-4.1, 10.46, 20.34], [2.1, 4.08, 20.44], [2.9, 6.97, 20.34], [-6.98, 9.79, 20.35], [-1.27, 11.22, 20.45], [-5.83, 4.81, 20.35], [-9.08, 11.95, 20.45], [-3.6, 8.41, 1.65], [0.45, 1.43, 1.68], [-0.92, 3.74, 1.7], [-2.3, 6.06, 1.67], [-0.95, 8.4, 1.68], [3.12, 1.45, 1.66], [1.76, 3.78, 1.7], [0.4, 6.08, 1.69], [1.73, 8.42, 1.67], [5.79, 1.43, 1.69], [4.44, 3.78, 1.68], [3.08, 6.12, 1.68], [4.44, 8.43, 1.65], [8.49, 1.42, 1.68], [7.13, 3.73, 1.66], [5.77, 6.08, 1.64], [-2.28, 7.64, 3.84], [1.76, 0.65, 3.85], [0.41, 2.98, 3.87], [-0.94, 5.32, 3.85], [0.41, 7.65, 3.86], [4.45, 0.66, 3.85], [3.11, 2.98, 3.86], [1.76, 5.32, 3.86], [3.11, 7.65, 3.86], [7.13, 0.65, 3.86], [5.8, 2.98, 3.85], [4.46, 5.32, 3.84], [-4.96, 7.64, 3.84], [-0.94, 0.65, 3.86], [-2.28, 2.98, 3.86], [-3.61, 5.32, 3.84], [-0.93, 6.86, 6.04], [-2.27, 9.16, 6.03], [1.76, 2.2, 6.02], [0.39, 4.55, 6.02], [1.75, 6.88, 6.06], [0.41, 9.2, 6.08], [4.45, 2.2, 6.04], [3.1, 4.54, 6.02], [4.44, 6.87, 6.04], [3.1, 9.2, 6.06], [7.13, 2.21, 6.08], [5.81, 4.54, 6.01], [-3.62, 6.85, 6.02], [-4.95, 9.19, 6.04], [-0.93, 2.21, 6.05], [-2.28, 4.53, 6.04], [0.44, 6.13, 8.23], [-0.89, 8.41, 8.27], [3.09, 1.25, 8.2], [1.6, 3.81, 8.18], [3.12, 6.09, 8.23], [1.78, 8.42, 8.27], [5.81, 1.42, 8.27], [4.6, 3.82, 8.2], [5.81, 6.1, 8.22], [4.44, 8.41, 8.23], [8.45, 1.45, 8.27], [7.16, 3.79, 8.26], [-2.26, 6.13, 8.23], [-3.64, 8.39, 8.22], [0.35, 1.41, 8.24], [-0.98, 3.79, 8.24], [1.81, 5.24, 10.39], [0.5, 7.62, 10.54], [-0.94, 10.01, 10.5], [3.0, 2.94, 10.8], [4.5, 5.27, 10.43], [3.14, 7.56, 10.44], [1.74, 9.94, 10.49], [5.85, 3.0, 10.5], [-3.56, 5.39, 10.42], [-4.96, 7.63, 10.38], [-6.38, 9.95, 10.42], [-2.28, 3.09, 10.53], [-0.86, 5.43, 10.41], [-2.26, 7.72, 10.42], [-3.74, 9.95, 10.45], [0.27, 2.99, 10.42], [-4.97, 7.63, 12.35], [-2.96, 5.47, 12.31], [-2.11, 8.31, 12.3], [-0.82, 3.28, 12.23], [-0.06, 6.21, 12.23], [0.82, 9.05, 12.2], [-4.11, 10.46, 12.34], [2.11, 4.06, 12.29], [2.91, 6.95, 12.32], [-6.98, 9.78, 12.3], [4.1, 1.9, 12.26], [4.93, 4.82, 12.32], [7.03, 2.62, 12.2], [-6.63, 8.13, 13.45], [-4.57, 5.95, 13.46], [-3.71, 8.82, 13.46], [-2.48, 3.79, 13.43], [-1.66, 6.65, 13.44], [-0.82, 9.53, 13.43], [-5.78, 10.99, 13.45], [0.4, 4.53, 13.41], [1.22, 7.39, 13.43], [2.06, 10.26, 13.42], [2.48, 2.39, 13.5], [3.28, 5.26, 13.47], [5.36, 3.09, 13.43], [-4.97, 7.63, 14.94], [-2.9, 5.46, 14.94], [-2.06, 8.35, 14.93], [-0.82, 3.34, 14.92], [-0.01, 6.19, 14.92], [0.81, 9.07, 14.91], [-4.13, 10.5, 14.95], [2.05, 4.07, 14.95], [2.87, 6.93, 14.94], [-7.04, 9.79, 14.93], [-1.23, 11.21, 14.93], [4.95, 4.76, 14.94], [-3.73, 2.61, 14.91], [-6.63, 8.12, 16.33], [-4.56, 5.96, 16.33], [-3.72, 8.83, 16.33], [-2.48, 3.81, 16.33], [-1.66, 6.67, 16.33], [-0.83, 9.54, 16.34], [-5.79, 10.98, 16.33], [0.41, 4.53, 16.34], [1.23, 7.4, 16.33], [2.06, 10.26, 16.33], [2.48, 2.39, 16.35], [3.3, 5.25, 16.34], [5.37, 3.1, 16.34], [-4.97, 7.63, 17.72], [-2.9, 5.46, 17.72], [-2.06, 8.35, 17.73], [-0.82, 3.34, 17.74], [-0.01, 6.19, 17.74], [0.82, 9.07, 17.75], [-4.12, 10.5, 17.73], [2.06, 4.07, 17.75], [2.87, 6.93, 17.73], [-7.04, 9.79, 17.73], [-1.24, 11.22, 17.76], [4.95, 4.76, 17.73], [-3.72, 2.61, 17.75], [3.1, 2.97, 8.93]], "top_of_the_easiest_route_A": [[-10.26, 12.28, 22.18], [-6.22, 5.25, 22.24], [-7.64, 7.53, 22.23], [-9.04, 9.9, 22.18], [-7.67, 12.32, 22.11], [-3.53, 5.37, 22.23], [-4.96, 7.64, 22.28], [-6.4, 9.91, 22.24], [-5.09, 12.29, 22.23], [-0.87, 5.41, 22.23], [-2.27, 7.74, 22.24], [-3.72, 10.01, 22.23], [-2.29, 12.26, 22.11], [1.81, 5.2, 22.23], [0.44, 7.64, 22.11], [-0.96, 10.03, 22.18], [-6.62, 8.13, 19.21], [-4.56, 5.95, 19.21], [-3.71, 8.82, 19.21], [-2.48, 3.8, 19.22], [-1.65, 6.66, 19.21], [-0.82, 9.54, 19.24], [-5.77, 10.99, 19.21], [0.41, 4.53, 19.25], [1.22, 7.4, 19.22], [-8.69, 10.27, 19.24], [-2.89, 11.7, 19.22], [3.28, 5.26, 19.21], [5.36, 3.09, 19.24], [-4.96, 7.64, 20.31], [-2.95, 5.47, 20.34], [-2.09, 8.3, 20.35], [-0.82, 3.29, 20.44], [-0.05, 6.22, 20.44], [0.83, 9.04, 20.45], [-4.1, 10.46, 20.34], [2.1, 4.08, 20.44], [2.9, 6.97, 20.34], [-6.98, 9.79, 20.35], [-1.27, 11.22, 20.45], [-5.83, 4.81, 20.35], [-9.08, 11.95, 20.45], [-3.62, 8.41, 1.65], [0.44, 1.43, 1.68], [-0.93, 3.74, 1.7], [-2.31, 6.06, 1.68], [-0.97, 8.4, 1.67], [3.11, 1.45, 1.66], [1.75, 3.77, 1.69], [0.37, 6.08, 1.68], [1.72, 8.42, 1.66], [5.78, 1.43, 1.68], [4.43, 3.78, 1.67], [3.07, 6.12, 1.68], [4.43, 8.43, 1.65], [8.48, 1.42, 1.68], [7.12, 3.73, 1.66], [5.76, 6.08, 1.65], [-2.31, 7.65, 3.85], [1.74, 0.65, 3.86], [0.39, 2.97, 3.87], [-0.97, 5.31, 3.87], [0.38, 7.63, 3.84], [4.42, 0.66, 3.84], [3.08, 2.98, 3.85], [1.72, 5.32, 3.84], [3.08, 7.64, 3.85], [7.11, 0.65, 3.84], [5.77, 2.98, 3.84], [4.43, 5.32, 3.84], [-4.98, 7.64, 3.84], [-0.95, 0.65, 3.85], [-2.3, 2.98, 3.86], [-3.65, 5.32, 3.86], [-0.97, 6.85, 6.04], [-2.29, 9.19, 6.05], [1.74, 2.21, 6.06], [0.37, 4.54, 6.04], [1.71, 6.87, 6.03], [0.37, 9.16, 6.02], [4.42, 2.21, 6.02], [3.03, 4.55, 5.99], [4.4, 6.88, 6.03], [3.07, 9.2, 6.05], [7.11, 2.21, 6.04], [5.76, 4.54, 6.02], [-3.65, 6.86, 6.04], [-4.98, 9.2, 6.04], [-0.96, 2.21, 6.05], [-2.32, 4.53, 6.06], [0.4, 6.1, 8.23], [-0.95, 8.4, 8.25], [3.04, 1.42, 8.27], [1.67, 3.75, 8.22], [3.06, 6.12, 8.22], [1.75, 8.39, 8.26], [5.84, 1.29, 8.15], [4.3, 3.92, 8.12], [5.77, 6.13, 8.23], [4.42, 8.43, 8.23], [8.45, 1.44, 8.26], [7.1, 3.78, 8.28], [-2.32, 6.12, 8.24], [-3.64, 8.43, 8.23], [0.36, 1.43, 8.23], [-1.01, 3.79, 8.25], [1.76, 5.24, 10.36], [0.48, 7.6, 10.54], [-0.99, 9.98, 10.54], [2.92, 2.95, 10.61], [4.45, 5.28, 10.45], [3.11, 7.56, 10.42], [1.74, 9.91, 10.48], [5.81, 2.96, 10.8], [-3.6, 5.4, 10.45], [-4.99, 7.65, 10.39], [-6.4, 9.96, 10.43], [-2.28, 3.09, 10.55], [-0.91, 5.44, 10.42], [-2.29, 7.72, 10.41], [-3.74, 9.98, 10.43], [0.27, 3.01, 10.4], [-4.95, 7.64, 12.35], [-2.93, 5.46, 12.32], [-2.1, 8.29, 12.31], [-0.81, 3.28, 12.23], [-0.04, 6.22, 12.22], [0.84, 9.06, 12.21], [-4.1, 10.45, 12.33], [2.14, 4.08, 12.22], [2.92, 6.98, 12.31], [-6.96, 9.78, 12.32], [4.15, 1.9, 12.26], [4.97, 4.8, 12.31], [7.08, 2.64, 12.31], [-6.61, 8.12, 13.46], [-4.55, 5.95, 13.46], [-3.69, 8.82, 13.46], [-2.44, 3.81, 13.47], [-1.64, 6.65, 13.44], [-0.81, 9.53, 13.43], [-5.76, 10.99, 13.45], [0.43, 4.53, 13.4], [1.23, 7.39, 13.43], [2.08, 10.26, 13.44], [2.5, 2.39, 13.44], [3.31, 5.26, 13.44], [5.39, 3.1, 13.49], [-4.95, 7.63, 14.95], [-2.88, 5.46, 14.94], [-2.05, 8.35, 14.93], [-0.8, 3.34, 14.93], [0.01, 6.19, 14.92], [0.83, 9.07, 14.91], [-4.11, 10.51, 14.94], [2.08, 4.06, 14.92], [2.89, 6.92, 14.93], [-7.03, 9.79, 14.94], [-1.23, 11.21, 14.93], [4.97, 4.76, 14.94], [-3.7, 2.61, 14.95], [-6.61, 8.12, 16.33], [-4.54, 5.96, 16.34], [-3.71, 8.83, 16.33], [-2.47, 3.81, 16.34], [-1.65, 6.67, 16.33], [-0.82, 9.54, 16.34], [-5.77, 10.98, 16.33], [0.42, 4.53, 16.33], [1.24, 7.4, 16.33], [2.07, 10.26, 16.34], [2.49, 2.39, 16.34], [3.31, 5.25, 16.33], [5.38, 3.1, 16.35], [-4.96, 7.64, 17.72], [-2.89, 5.47, 17.73], [-2.05, 8.35, 17.73], [-0.81, 3.34, 17.74], [-0.0, 6.19, 17.74], [0.82, 9.07, 17.76], [-4.11, 10.51, 17.73], [2.06, 4.06, 17.74], [2.88, 6.93, 17.72], [-7.03, 9.79, 17.73], [-1.23, 11.22, 17.76], [4.96, 4.76, 17.74], [-3.72, 2.61, 17.76], [5.07, 2.63, 9.14]]}, "run_times": ["search for forms and paths on the learned potential PET-MAD, 20 runs (108 to 188 atoms): 2 to 3,802 s each on 8 vCPUs (AMD EPYC, AMD EPYC 9755, Intel Xeon).", "search for forms and paths on the learned potential PET-MAD, 3 runs (108 to 188 atoms): 2 to 2,189 s each on 16 vCPUs (AMD EPYC, Intel Xeon, Intel Xeon 6975P-C).", "force constants on the learned potential PET-MAD, from which DFT's optimiser starts, 15 runs (108 to 188 atoms): 39 to 449 s each on 8 vCPUs (AMD EPYC, AMD EPYC 9755, Intel Xeon).", "r²SCAN relaxations of forms, paths and saddles in the DFT code, 20 runs (108 to 188 atoms): 15 to 170 s each on one H100.", "r²SCAN single point, with a search for lower electronic states, in the DFT code, 16 runs (108 to 188 atoms): 38 to 124 s each on one H100.", "PBEsol stresses of the perfect crystal, for its lattice, in the DFT code (1 atoms): 6 s on 16 vCPUs (AMD EPYC).", "PBEsol single point, with a search for lower electronic states, in the DFT code, 4 runs (108 to 188 atoms): 25 to 63 s each on one H100.", "RPBE stresses of the perfect crystal, for its lattice, in the DFT code (1 atoms): 5 s on 16 vCPUs (AMD EPYC).", "RPBE single point, with a search for lower electronic states, in the DFT code, 4 runs (108 to 188 atoms): 34 to 68 s each on one H100.", "r²SCAN single point, with a search for lower electronic states, in the DFT code (187 atoms): 194 s on one H200.", "PBEsol single point, with a search for lower electronic states, in the DFT code, 2 runs (108 to 187 atoms): 21 to 102 s each on one H200.", "RPBE single point, with a search for lower electronic states, in the DFT code, 2 runs (108 to 187 atoms): 22 to 104 s each on one H200.", "r²SCAN relaxations of forms, paths and saddles in the DFT code, 4 runs (108 to 109 atoms): 277 to 418 s each on 8 vCPUs (AMD EPYC, Intel Xeon).", "PBEsol single point, with a search for lower electronic states, in the DFT code, 2 runs (109 atoms): 154 to 305 s each on 16 vCPUs (AMD EPYC).", "RPBE single point, with a search for lower electronic states, in the DFT code, 2 runs (109 atoms): 165 to 391 s each on 16 vCPUs (AMD EPYC, Intel Xeon)."]}